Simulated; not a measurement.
{"formula": "Li2Ge3Br8", "space_group": "C2/m", "property": "Bader charges", "method": {"name": "r²SCAN+rVV10, with Bader's analysis of the density", "program": "our DFT code", "known_error": "In our tests on over 100 crystals, our DFT code's and VASP's mean charges of an element differed by 0.01 e in the median, and by about 0.3 e at most, in perchlorates, where our DFT code's match a calculation with all the electrons."}, "notes": ["Sites are numbered by element in the order of the structure's list, and are given only where an element's atoms differ by 0.05 e or more.", "A Bader charge is not an oxidation state: in a salt it's usually smaller, and in an alloy it also counts how the atoms share the space.", "Our own script averages the atoms' charges, and gives any maximum of the density on a bond between two like atoms of a non-metal or metalloid to those atoms.", "The remaining notes are on the crystal's structure and ground state.", "The gap of a halide in r²SCAN+rVV10 is typically 25 to 35% too narrow, by our tests."], "structure": {"cell": {"a": 13.674, "b": 7.9, "c": 6.854, "beta": 109.93}, "sites": [["Li", "4i", 0.248, 0, 0.4814], ["Ge", "2a", 0, 0, 0], ["Ge", "4h", 0, 0.2592, 0.5], ["Br", "4i", 0.132, 0, 0.7639], ["Br", "4i", 0.3751, 0, 0.2608], ["Br", "8j", 0.1286, 0.2464, 0.2574]], "relaxed_in": "r²SCAN+rVV10", "starting_structure": "a calculated one from the Alexandria database"}, "values": {"mean_charges_e": {"Li": 0.91, "Ge": 1.0, "Br": -0.6}, "charges_of_unlike_sites_e": {"Br1": -0.57, "Br2": -0.56, "Br3": -0.64}, "mean_basin_volumes_Å3": {"Li": 4.0, "Ge": 17.4, "Br": 35.8}}, "ground_state": {"method": "r²SCAN+rVV10", "program": "our DFT code", "energy_above_hull_meV_per_atom": 23, "magnetic_order": "none"}, "run_times": {"this_property": ["Our DFT code, r²SCAN+rVV10 single point with Bader charges (13 atoms, 126 k-points): 14 s on 16 vCPUs (Intel Xeon)."]}}